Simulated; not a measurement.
{"formula": "MgGaRhO4", "space_group": "P4_122", "property": "band gap under pressure", "method": {"name": "r²SCAN, from cells of slightly less and more volume with the shape and atoms relaxed, at 0 K", "program": "dft", "known_error": "In our tests of r²SCAN on nine mostly stiff crystals without moments, the gap's dE/d ln V was on average 1.0 eV from the measured one and its dE/dP 7 meV per GPa, though a soft crystal's error per GPa can be many times that."}, "notes": ["The remaining notes are on the crystal's structure and ground state.", "In our tests on compounds of Rh, Ir, Pd, Pt or Au with oxygen or a halogen, the gap in r²SCAN was typically 30 to 50% narrower than HSE06's, which may itself be too wide."], "values": {"gap_slope_with_pressure_meV_per_GPa": 12.0, "gap_slope_with_log_volume_eV": -2.4, "least_direct_gap_slope_with_log_volume_eV": -2.4, "hydrostatic_bulk_modulus_GPa": 201}, "structure": {"cell": {"a": 5.912, "c": 8.371}, "sites": [["Mg", "4a", 0, 0.2446, 0], ["Ga", "4c", 0.2513, 0.2513, 0.375], ["Rh", "4b", 0.5, 0.2449, 0], ["O", "8d", 0.0048, 0.2516, 0.7535], ["O", "8d", 0.2509, 0.4886, 0.9944]], "relaxed_in": "r²SCAN", "starting_structure": "a calculated one from the Open Quantum Materials Database"}, "ground_state": {"method": "r²SCAN", "program": "dft", "energy_above_hull_meV_per_atom": 0, "band_gap_eV": 1.59, "magnetic_order": "none"}, "notes_on_the_results": {"notes": ["With 2% less and more volume (steps of 0.02 in ln V), and the shape and atoms relaxed, the pressure changes by +4.19 and −3.85 GPa, which is a bulk modulus of 201 GPa. Each 1% of volume changes a by 0.34% and c by 0.32%.", "The r²SCAN gap changes by +49 meV when squeezed and by −48 meV when stretched, so dE/d ln V is −2.40 eV and dE/dP is 12.0 meV per GPa.", "The gap stays direct, so the least direct gap has nearly the same slope."]}, "run_times": {"this_property": ["r²SCAN relaxation in a fixed cell, 5 runs (28 atoms, 150 k-points): from 24 s (2 steps) to 45 s (5 steps) on 16 vCPUs (Intel Xeon), summing to 3.0 min.", "r²SCAN single point with band energies, 3 runs (28 atoms, 36 k-points, bands at 16 k-points): 41 to 42 s each on 4 vCPUs (Intel Xeon), summing to 2.1 min.", "Together these used 57 vCPU-minutes."]}}